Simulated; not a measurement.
{"formula": "GdC2", "space_group": "I4/mmm", "property": "relaxed structure and ground state", "method": {"name": "r²SCANh", "program": "dft", "in_general": "The crystal is relaxed with density functional theory in a plane-wave PAW code, using r²SCANh, a hybrid of r²SCAN with a tenth of exact exchange, with spin. DFT starts from a learned potential's guess (PET-MAD or PET-OMat) where that lies near the starting structure, and from the starting structure too where the guess goes far. A few collinear magnetic orders are tried wherever a moment survives, and the relaxation keeps the starting symmetry unless such an order lowers it. All this is at 0 K, for perfectly ordered crystals, without zero-point energy, spin–orbit coupling, a Hubbard U or long-range dispersion forces. Here r²SCAN relaxes each crystal first and searches its magnetic orders. r²SCANh then relaxes it again on a coarser k-mesh, and its energy is corrected to the usual mesh by the change that r²SCAN shows between the two. That leaves an error of about 2 meV per atom in an insulator, and up to 20 in a metal. Where both functionals give a crystal no moments and a gap of over 0.15 eV, and r²SCAN shows that the coarser mesh displaces its structure, that is corrected in the same way."}, "notes": ["r²SCANh began from r²SCAN's result, and ran on a coarser k-mesh. Its energy is corrected to the usual mesh by the change that r²SCAN shows between the two, which in a metal leaves it uncertain by 5 to 20 meV per atom."], "values": {"volume_Å3_per_atom": 14.49, "density_g_per_cm3": 6.92, "formation_energy_eV_per_atom": -0.284, "band_gap_eV": 0.0, "magnetic_order": "antiferromagnetic", "net_spin_moment_μB_per_formula_unit": 0.0, "largest_atomic_spin_moment_μB": 6.97}, "structure": {"cell": {"a": 3.728, "c": 6.257}, "sites": [["Gd", "2a", 0, 0, 0], ["C", "4e", 0, 0, 0.3972]], "relaxed_in": "r²SCANh", "starting_structure": "a calculated one from the Materials Project", "before_relaxation": {"space_group": "I4/mmm", "cell": {"a": 3.723, "c": 6.265}, "sites": [["Gd", "2a", 0, 0, 0], ["C", "4e", 0, 0, 0.3968]]}}, "notes_on_the_results": {"notes": ["Relaxed GdC₂: space group I4/mmm, 3 atoms in the primitive cell, 14.49 Å³ per atom, 6.92 g/cm³", "Neighbours: Gd has 10 C (2 at 2.48 and 8 at 2.71 Å) and 4 Gd at 3.73 Å. C has 1 C at 1.29 Å and 5 Gd (1 at 2.48 and 4 at 2.71 Å).", "Formation energy: −0.284 eV per atom, from ferromagnetic hcp Gd (space group P6_3/mmc) and graphite (space group P6_3/mmc).", "Magnetism: undecided, since r²SCANh can't rank its best parallel and opposed orders. The results here are for the one that is antiferromagnetic, with no net moment. Spins are parallel out to 3.73 Å, and opposed in all of the Gd–Gd pairs at 4.09 Å and in none at 5.27 Å. The spins form alternating (001) layers, 3.1 Å apart. The moments within atomic spheres, whose radii are about 0.4 of each atom's shortest bond and so grow with it, are Gd ±6.97 μB. r²SCAN searched the magnetic orders from seven collinear starts, and its best with opposed spins was then relaxed in r²SCANh, as were parallel spins. In r²SCANh it lies 23 meV per Gd below them, give or take 60 on these k-meshes, which is too little to rank them. The order that can't be ranked against this one has a net moment. In r²SCAN itself, the best order with opposed spins lies 20 meV per Gd below parallel spins.", "r²SCAN had relaxed the crystal to 14.48 Å³ per atom.", "Band gap (r²SCANh): none, so it is a metal."]}, "run_times": {"this_calculation": ["r²SCAN single point, 14 runs (spin-polarised): from 4 s (3 atoms, 864 k-points) to 24 s (12 atoms, 216 k-points, light settings) on 4 vCPUs, summing to 2.6 min.", "r²SCAN single point (6 atoms, 2,744 k-points, spin-polarised): 8 s on 16 vCPUs (AMD EPYC).", "r²SCAN relaxation, 3 runs (spin-polarised): from 7 s (3 atoms, 800 k-points, 5 steps) to 33 s (3 atoms, 5,488 k-points, 5 steps) on 4 vCPUs, summing to 51 s.", "r²SCANh single point, 4 runs (spin-polarised): from 52 s (3 atoms, 864 k-points) to 1.7 min (6 atoms, 432 k-points) on 16 vCPUs (AMD EPYC), summing to 5.0 min.", "PBEsol+U single point, 4 runs (spin-polarised): from 3 s (6 atoms, 32 k-points) to 3 s (3 atoms, 75 k-points) on 4 vCPUs (AMD EPYC), summing to 12 s.", "PBEsol+U search for the lowest filling of the orbitals, 2 runs (spin-polarised, light settings): 1 s (3 atoms, 75 k-points) and 2 s (6 atoms, 32 k-points) on 4 vCPUs (AMD EPYC).", "r²SCANh relaxation, 2 runs (spin-polarised): 2.6 min (3 atoms, 864 k-points, 4 steps) and 5.6 min (6 atoms, 432 k-points, 5 steps) on 16 vCPUs (AMD EPYC).", "Together these used 3.8 vCPU-hours."]}}